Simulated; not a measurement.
{"series": "a molecule that passivates one dangling bond and frees an H atom (at H184, a dangling bond on C, backed by three Si) in a stack of SiO₂ on the polar faces of 4H-SiC, by the molecule", "what_changes": "the molecule", "about": "These values are gathered from the members' own records, and the series may have further members that aren't given here. A pair of members is compared in the methods that have both. The methods disagree on it if two put it in opposite orders, each by more than any stated margin, and it's otherwise too close to tell if one is within that margin. Signs are counted likewise. A percentage is null where the mean size is within the margin. Agreement between methods doesn't show that they're right.", "quantities": [{"quantity": "the barrier from the start, in eV", "methods_and_checks": ["Plane-wave PAW DFT, with waves that fade out about a cutoff of 510 eV and end at 561, the one k-point (¼, ¼, ¼) and 0.01 eV of Gaussian smearing. A learned potential proposed each route, and r²SCAN and HSE06 each relaxed its ends and its elastic band, unless a member's note says otherwise. The other hybrids are single points on HSE06's path, and the other functionals on r²SCAN's. Each member has its own lowest route, so the partner atoms can differ, as well as what the series changes. A route has a start and an end. Each is this route's own local minimum, with the reactants or the products side by side, and their lowest form can lie well under it. A site alone was relaxed once from the clean stack's structure, with no search for lower forms. Against 10 measured activation energies of H₂'s reaction with dangling bonds and of the H's loss, with zero-point terms, HSE06 was 0.35 eV off on average (16% of their size). That missed our marks, but beat predicting no change between like cases. The others' mean misses were: HISS 0.36 eV (17%), r²SCAN 0.39 eV (18%). At the Si and Ge of a channel, its barriers counted from H₂ in the gas were on average 0.33 eV too low (21%), and its energies to free an H atom 0.48 eV too high (18%). Some of the measured barriers count from H₂ dissolved in the oxide, which could move that first error by 0.1 eV (6%) either way. Those are all in Si, SiGe, SiC or SiO₂, and no other material's, passivant's or step's energy was checked."], "members": [{"member": "HF", "HSE06": 3.4, "HISS": 3.62, "LC-ωPBE": 3.59, "r²SCAN": 3.18, "r²SCAN+rVV10": 3.12, "RPBE": 3.35}, {"member": "H₂", "HSE06": 0.65, "HISS": 0.73, "LC-ωPBE": 0.74, "r²SCAN": 0.66, "r²SCAN+rVV10": 0.65, "RPBE": 0.79}, {"member": "H₂O", "note": "In HSE06 and r²SCAN the H that is given off ends bonded to Si201, and not as a free atom. In HSE06 and r²SCAN the program warned that an end may lie above its minimum, which would make the barrier from it too low. In HSE06 the path dips at least 0.16 eV under its start on that side of the top, so the barrier from that dip is higher. In r²SCAN the path dips at least 0.17 eV under its start on that side of the top, so the barrier from that dip is higher. The two paths differ in whether Si201–O258 changes, so some of the functionals' spread may come from that.", "HSE06": 2.97, "HISS": 3.31, "LC-ωPBE": 3.31, "r²SCAN": 2.94, "r²SCAN+rVV10": 2.88, "RPBE": 3.01}, {"member": "H₂S", "note": "In HSE06 and r²SCAN the step between the relaxed ends differs from its name, as Si201–S283 also forms. In HSE06 and r²SCAN the end lies under 0.03 eV below the top, and so is hardly a minimum.", "HSE06": 2.16, "HISS": 2.34, "LC-ωPBE": 2.27, "r²SCAN": 2.32, "r²SCAN+rVV10": 2.27, "RPBE": 2.28}, {"member": "NH₃", "HSE06": 3.43, "HISS": 3.69, "LC-ωPBE": 3.62, "r²SCAN": 3.34, "r²SCAN+rVV10": 3.29, "RPBE": 3.3}], "agreement": {"margin": 0.05, "all methods": {"on_each_member's_sign": {"agree": 5, "disagree": 0}, "on_each_pair's_order": {"agree": 9, "disagree": 0, "too_close_to_tell": 1}}, "HISS against HSE06": {"on_each_member's_sign": {"agree": 5, "disagree": 0}, "on_each_pair's_order": {"agree": 9, "disagree": 0, "too_close_to_tell": 1}, "mean_difference": 0.216, "mean_absolute_difference_as_percent_of_the_mean_size": 8.6, "mean_absolute_difference_in_changes_between_members_as_percent_of_their_mean_size": 8.8}, "LC-ωPBE against HSE06": {"on_each_member's_sign": {"agree": 5, "disagree": 0}, "on_each_pair's_order": {"agree": 9, "disagree": 0, "too_close_to_tell": 1}, "mean_difference": 0.184, "mean_absolute_difference_as_percent_of_the_mean_size": 7.3, "mean_absolute_difference_in_changes_between_members_as_percent_of_their_mean_size": 8.5}, "r²SCAN against HSE06": {"on_each_member's_sign": {"agree": 5, "disagree": 0}, "on_each_pair's_order": {"agree": 9, "disagree": 0, "too_close_to_tell": 1}, "mean_difference": -0.034, "mean_absolute_difference_as_percent_of_the_mean_size": 4.0, "mean_absolute_difference_in_changes_between_members_as_percent_of_their_mean_size": 12.6}, "r²SCAN+rVV10 against HSE06": {"on_each_member's_sign": {"agree": 5, "disagree": 0}, "on_each_pair's_order": {"agree": 9, "disagree": 0, "too_close_to_tell": 1}, "mean_difference": -0.08, "mean_absolute_difference_as_percent_of_the_mean_size": 4.9, "mean_absolute_difference_in_changes_between_members_as_percent_of_their_mean_size": 13.5}, "RPBE against HSE06": {"on_each_member's_sign": {"agree": 5, "disagree": 0}, "on_each_pair's_order": {"agree": 9, "disagree": 0, "too_close_to_tell": 1}, "mean_difference": 0.024, "mean_absolute_difference_as_percent_of_the_mean_size": 3.8, "mean_absolute_difference_in_changes_between_members_as_percent_of_their_mean_size": 10.4}}}, {"quantity": "the reverse barrier, in eV", "methods_and_checks": ["Plane-wave PAW DFT, with waves that fade out about a cutoff of 510 eV and end at 561, the one k-point (¼, ¼, ¼) and 0.01 eV of Gaussian smearing. A learned potential proposed each route, and r²SCAN and HSE06 each relaxed its ends and its elastic band, unless a member's note says otherwise. The other hybrids are single points on HSE06's path, and the other functionals on r²SCAN's. Each member has its own lowest route, so the partner atoms can differ, as well as what the series changes. A route has a start and an end. Each is this route's own local minimum, with the reactants or the products side by side, and their lowest form can lie well under it. A site alone was relaxed once from the clean stack's structure, with no search for lower forms. Against 10 measured activation energies of H₂'s reaction with dangling bonds and of the H's loss, with zero-point terms, HSE06 was 0.35 eV off on average (16% of their size). That missed our marks, but beat predicting no change between like cases. The others' mean misses were: HISS 0.36 eV (17%), r²SCAN 0.39 eV (18%). At the Si and Ge of a channel, its barriers counted from H₂ in the gas were on average 0.33 eV too low (21%), and its energies to free an H atom 0.48 eV too high (18%). Some of the measured barriers count from H₂ dissolved in the oxide, which could move that first error by 0.1 eV (6%) either way. Those are all in Si, SiGe, SiC or SiO₂, and no other material's, passivant's or step's energy was checked."], "members": [{"member": "HF", "HSE06": 0.83, "HISS": 1.0, "LC-ωPBE": 1.09, "r²SCAN": 0.6, "r²SCAN+rVV10": 0.6, "RPBE": 0.63}, {"member": "H₂", "HSE06": 0.55, "HISS": 0.65, "LC-ωPBE": 0.73, "r²SCAN": 0.43, "r²SCAN+rVV10": 0.45, "RPBE": 0.46}, {"member": "H₂O", "note": "In HSE06 and r²SCAN the H that is given off ends bonded to Si201, and not as a free atom. In HSE06 and r²SCAN the program warned that an end may lie above its minimum, which would make the barrier from it too low. In HSE06 the path dips at least 0.16 eV under its start on that side of the top, so the barrier from that dip is higher. In r²SCAN the path dips at least 0.17 eV under its start on that side of the top, so the barrier from that dip is higher. The two paths differ in whether Si201–O258 changes, so some of the functionals' spread may come from that.", "HSE06": 0.86, "HISS": 1.06, "LC-ωPBE": 1.14, "r²SCAN": 0.81, "r²SCAN+rVV10": 0.78, "RPBE": 0.82}, {"member": "H₂S", "note": "In HSE06 and r²SCAN the step between the relaxed ends differs from its name, as Si201–S283 also forms. In HSE06 and r²SCAN the end lies under 0.03 eV below the top, and so is hardly a minimum.", "HSE06": 0.02, "HISS": 0.06, "LC-ωPBE": 0.09, "r²SCAN": 0.0, "r²SCAN+rVV10": 0.0, "RPBE": 0.0}, {"member": "NH₃", "HSE06": 1.09, "HISS": 1.28, "LC-ωPBE": 1.39, "r²SCAN": 0.88, "r²SCAN+rVV10": 0.89, "RPBE": 0.9}], "agreement": {"margin": 0.05, "all methods": {"on_each_member's_sign": {"agree": 4, "disagree": 0, "too_close_to_tell": 1}, "on_each_pair's_order": {"agree": 9, "disagree": 0, "too_close_to_tell": 1}}, "HISS against HSE06": {"on_each_member's_sign": {"agree": 4, "disagree": 0, "too_close_to_tell": 1}, "on_each_pair's_order": {"agree": 9, "disagree": 0, "too_close_to_tell": 1}, "mean_difference": 0.14, "mean_absolute_difference_as_percent_of_the_mean_size": 20.9, "mean_absolute_difference_in_changes_between_members_as_percent_of_their_mean_size": 16.7}, "LC-ωPBE against HSE06": {"on_each_member's_sign": {"agree": 4, "disagree": 0, "too_close_to_tell": 1}, "on_each_pair's_order": {"agree": 9, "disagree": 0, "too_close_to_tell": 1}, "mean_difference": 0.218, "mean_absolute_difference_as_percent_of_the_mean_size": 32.5, "mean_absolute_difference_in_changes_between_members_as_percent_of_their_mean_size": 22.9}, "r²SCAN against HSE06": {"on_each_member's_sign": {"agree": 4, "disagree": 0, "too_close_to_tell": 1}, "on_each_pair's_order": {"agree": 9, "disagree": 0, "too_close_to_tell": 1}, "mean_difference": -0.126, "mean_absolute_difference_as_percent_of_the_mean_size": 18.8, "mean_absolute_difference_in_changes_between_members_as_percent_of_their_mean_size": 23.7}, "r²SCAN+rVV10 against HSE06": {"on_each_member's_sign": {"agree": 4, "disagree": 0, "too_close_to_tell": 1}, "on_each_pair's_order": {"agree": 9, "disagree": 0, "too_close_to_tell": 1}, "mean_difference": -0.126, "mean_absolute_difference_as_percent_of_the_mean_size": 18.8, "mean_absolute_difference_in_changes_between_members_as_percent_of_their_mean_size": 22.0}, "RPBE against HSE06": {"on_each_member's_sign": {"agree": 4, "disagree": 0, "too_close_to_tell": 1}, "on_each_pair's_order": {"agree": 9, "disagree": 0, "too_close_to_tell": 1}, "mean_difference": -0.108, "mean_absolute_difference_as_percent_of_the_mean_size": 16.1, "mean_absolute_difference_in_changes_between_members_as_percent_of_their_mean_size": 20.8}}}, {"quantity": "the reaction energy, in eV", "methods_and_checks": ["Plane-wave PAW DFT, with waves that fade out about a cutoff of 510 eV and end at 561, the one k-point (¼, ¼, ¼) and 0.01 eV of Gaussian smearing. A learned potential proposed each route, and r²SCAN and HSE06 each relaxed its ends and its elastic band, unless a member's note says otherwise. The other hybrids are single points on HSE06's path, and the other functionals on r²SCAN's. Each member has its own lowest route, so the partner atoms can differ, as well as what the series changes. A route has a start and an end. Each is this route's own local minimum, with the reactants or the products side by side, and their lowest form can lie well under it. A site alone was relaxed once from the clean stack's structure, with no search for lower forms. Against 10 measured activation energies of H₂'s reaction with dangling bonds and of the H's loss, with zero-point terms, HSE06 was 0.35 eV off on average (16% of their size). That missed our marks, but beat predicting no change between like cases. The others' mean misses were: HISS 0.36 eV (17%), r²SCAN 0.39 eV (18%). At the Si and Ge of a channel, its barriers counted from H₂ in the gas were on average 0.33 eV too low (21%), and its energies to free an H atom 0.48 eV too high (18%). Some of the measured barriers count from H₂ dissolved in the oxide, which could move that first error by 0.1 eV (6%) either way. Those are all in Si, SiGe, SiC or SiO₂, and no other material's, passivant's or step's energy was checked."], "members": [{"member": "HF", "HSE06": 2.57, "HISS": 2.62, "LC-ωPBE": 2.5, "r²SCAN": 2.58, "r²SCAN+rVV10": 2.52, "RPBE": 2.72}, {"member": "H₂", "HSE06": 0.1, "HISS": 0.08, "LC-ωPBE": 0.0, "r²SCAN": 0.23, "r²SCAN+rVV10": 0.2, "RPBE": 0.33}, {"member": "H₂O", "note": "In HSE06 and r²SCAN the H that is given off ends bonded to Si201, and not as a free atom. In HSE06 and r²SCAN the program warned that an end may lie above its minimum, which would make the barrier from it too low. In HSE06 the path dips at least 0.16 eV under its start on that side of the top, so the barrier from that dip is higher. In r²SCAN the path dips at least 0.17 eV under its start on that side of the top, so the barrier from that dip is higher. The two paths differ in whether Si201–O258 changes, so some of the functionals' spread may come from that.", "HSE06": 2.1, "HISS": 2.24, "LC-ωPBE": 2.18, "r²SCAN": 2.13, "r²SCAN+rVV10": 2.1, "RPBE": 2.19}, {"member": "H₂S", "note": "In HSE06 and r²SCAN the step between the relaxed ends differs from its name, as Si201–S283 also forms. In HSE06 and r²SCAN the end lies under 0.03 eV below the top, and so is hardly a minimum.", "HSE06": 2.14, "HISS": 2.28, "LC-ωPBE": 2.18, "r²SCAN": 2.32, "r²SCAN+rVV10": 2.27, "RPBE": 2.28}, {"member": "NH₃", "HSE06": 2.33, "HISS": 2.41, "LC-ωPBE": 2.23, "r²SCAN": 2.46, "r²SCAN+rVV10": 2.4, "RPBE": 2.4}], "agreement": {"margin": 0.05, "all methods": {"on_each_member's_sign": {"agree": 4, "disagree": 0, "too_close_to_tell": 1}, "on_each_pair's_order": {"agree": 7, "disagree": 0, "too_close_to_tell": 3}}, "HISS against HSE06": {"on_each_member's_sign": {"agree": 5, "disagree": 0}, "on_each_pair's_order": {"agree": 9, "disagree": 0, "too_close_to_tell": 1}, "mean_difference": 0.078, "mean_absolute_difference_as_percent_of_the_mean_size": 4.7, "mean_absolute_difference_in_changes_between_members_as_percent_of_their_mean_size": 7.9}, "LC-ωPBE against HSE06": {"on_each_member's_sign": {"agree": 4, "disagree": 0, "too_close_to_tell": 1}, "on_each_pair's_order": {"agree": 7, "disagree": 0, "too_close_to_tell": 3}, "mean_difference": -0.03, "mean_absolute_difference_as_percent_of_the_mean_size": 4.2, "mean_absolute_difference_in_changes_between_members_as_percent_of_their_mean_size": 9.7}, "r²SCAN against HSE06": {"on_each_member's_sign": {"agree": 5, "disagree": 0}, "on_each_pair's_order": {"agree": 9, "disagree": 0, "too_close_to_tell": 1}, "mean_difference": 0.096, "mean_absolute_difference_as_percent_of_the_mean_size": 5.2, "mean_absolute_difference_in_changes_between_members_as_percent_of_their_mean_size": 8.5}, "r²SCAN+rVV10 against HSE06": {"on_each_member's_sign": {"agree": 5, "disagree": 0}, "on_each_pair's_order": {"agree": 9, "disagree": 0, "too_close_to_tell": 1}, "mean_difference": 0.05, "mean_absolute_difference_as_percent_of_the_mean_size": 3.8, "mean_absolute_difference_in_changes_between_members_as_percent_of_their_mean_size": 8.9}, "RPBE against HSE06": {"on_each_member's_sign": {"agree": 5, "disagree": 0}, "on_each_pair's_order": {"agree": 9, "disagree": 0, "too_close_to_tell": 1}, "mean_difference": 0.136, "mean_absolute_difference_as_percent_of_the_mean_size": 7.4, "mean_absolute_difference_in_changes_between_members_as_percent_of_their_mean_size": 7.4}}}, {"quantity": "the top's height over the separated reactants, with the site neutral, any molecule in the gas and any carrier at the band edge of 4H-SiC, in eV", "methods_and_checks": ["Plane-wave PAW DFT, with waves that fade out about a cutoff of 510 eV and end at 561, the one k-point (¼, ¼, ¼) and 0.01 eV of Gaussian smearing. A learned potential proposed each route, and r²SCAN and HSE06 each relaxed its ends and its elastic band, unless a member's note says otherwise. The other hybrids are single points on HSE06's path, and the other functionals on r²SCAN's. Each member has its own lowest route, so the partner atoms can differ, as well as what the series changes. A route has a start and an end. Each is this route's own local minimum, with the reactants or the products side by side, and their lowest form can lie well under it. A site alone was relaxed once from the clean stack's structure, with no search for lower forms. Against 10 measured activation energies of H₂'s reaction with dangling bonds and of the H's loss, with zero-point terms, HSE06 was 0.35 eV off on average (16% of their size). That missed our marks, but beat predicting no change between like cases. The others' mean misses were: HISS 0.36 eV (17%), r²SCAN 0.39 eV (18%). At the Si and Ge of a channel, its barriers counted from H₂ in the gas were on average 0.33 eV too low (21%), and its energies to free an H atom 0.48 eV too high (18%). Some of the measured barriers count from H₂ dissolved in the oxide, which could move that first error by 0.1 eV (6%) either way. Those are all in Si, SiGe, SiC or SiO₂, and no other material's, passivant's or step's energy was checked."], "members": [{"member": "HF", "HSE06": 3.24, "HISS": 3.42, "LC-ωPBE": 3.46, "r²SCAN": 2.88, "r²SCAN+rVV10": 2.67, "RPBE": 3.42}, {"member": "H₂", "HSE06": 0.7, "HISS": 0.76, "LC-ωPBE": 0.8, "r²SCAN": 0.66, "r²SCAN+rVV10": 0.54, "RPBE": 0.98}, {"member": "H₂O", "note": "In HSE06 and r²SCAN the H that is given off ends bonded to Si201, and not as a free atom. In HSE06 and r²SCAN the program warned that an end may lie above its minimum, which would make the barrier from it too low. In HSE06 the path dips at least 0.16 eV under its start on that side of the top, so the barrier from that dip is higher. In r²SCAN the path dips at least 0.17 eV under its start on that side of the top, so the barrier from that dip is higher. The two paths differ in whether Si201–O258 changes, so some of the functionals' spread may come from that.", "HSE06": 2.88, "HISS": 3.17, "LC-ωPBE": 3.24, "r²SCAN": 2.65, "r²SCAN+rVV10": 2.38, "RPBE": 3.26}, {"member": "H₂S", "note": "In HSE06 and r²SCAN the step between the relaxed ends differs from its name, as Si201–S283 also forms. In HSE06 and r²SCAN the end lies under 0.03 eV below the top, and so is hardly a minimum.", "HSE06": 2.72, "HISS": 2.76, "LC-ωPBE": 2.75, "r²SCAN": 2.59, "r²SCAN+rVV10": 2.17, "RPBE": 3.51}, {"member": "NH₃", "HSE06": 2.9, "HISS": 3.08, "LC-ωPBE": 3.08, "r²SCAN": 2.6, "r²SCAN+rVV10": 2.28, "RPBE": 3.36}], "agreement": {"margin": 0.05, "all methods": {"on_each_member's_sign": {"agree": 5, "disagree": 0}, "on_each_pair's_order": {"agree": 6, "disagree": 4}}, "HISS against HSE06": {"on_each_member's_sign": {"agree": 5, "disagree": 0}, "on_each_pair's_order": {"agree": 9, "disagree": 0, "too_close_to_tell": 1}, "mean_difference": 0.15, "mean_absolute_difference_as_percent_of_the_mean_size": 6.0, "mean_absolute_difference_in_changes_between_members_as_percent_of_their_mean_size": 11.8}, "LC-ωPBE against HSE06": {"on_each_member's_sign": {"agree": 5, "disagree": 0}, "on_each_pair's_order": {"agree": 9, "disagree": 0, "too_close_to_tell": 1}, "mean_difference": 0.178, "mean_absolute_difference_as_percent_of_the_mean_size": 7.2, "mean_absolute_difference_in_changes_between_members_as_percent_of_their_mean_size": 14.8}, "r²SCAN against HSE06": {"on_each_member's_sign": {"agree": 5, "disagree": 0}, "on_each_pair's_order": {"agree": 8, "disagree": 0, "too_close_to_tell": 2}, "mean_difference": -0.212, "mean_absolute_difference_as_percent_of_the_mean_size": 8.5, "mean_absolute_difference_in_changes_between_members_as_percent_of_their_mean_size": 15.4}, "r²SCAN+rVV10 against HSE06": {"on_each_member's_sign": {"agree": 5, "disagree": 0}, "on_each_pair's_order": {"agree": 9, "disagree": 0, "too_close_to_tell": 1}, "mean_difference": -0.48, "mean_absolute_difference_as_percent_of_the_mean_size": 19.3, "mean_absolute_difference_in_changes_between_members_as_percent_of_their_mean_size": 18.8}, "RPBE against HSE06": {"on_each_member's_sign": {"agree": 5, "disagree": 0}, "on_each_pair's_order": {"agree": 6, "disagree": 3, "too_close_to_tell": 1}, "mean_difference": 0.418, "mean_absolute_difference_as_percent_of_the_mean_size": 16.8, "mean_absolute_difference_in_changes_between_members_as_percent_of_their_mean_size": 26.6}}}, {"quantity": "the reaction energy between the separated reactants and products, in eV", "methods_and_checks": ["Plane-wave PAW DFT, with waves that fade out about a cutoff of 510 eV and end at 561, the one k-point (¼, ¼, ¼) and 0.01 eV of Gaussian smearing. A learned potential proposed each route, and r²SCAN and HSE06 each relaxed its ends and its elastic band, unless a member's note says otherwise. The other hybrids are single points on HSE06's path, and the other functionals on r²SCAN's. Each member has its own lowest route, so the partner atoms can differ, as well as what the series changes. A route has a start and an end. Each is this route's own local minimum, with the reactants or the products side by side, and their lowest form can lie well under it. A site alone was relaxed once from the clean stack's structure, with no search for lower forms. Against 10 measured activation energies of H₂'s reaction with dangling bonds and of the H's loss, with zero-point terms, HSE06 was 0.35 eV off on average (16% of their size). That missed our marks, but beat predicting no change between like cases. The others' mean misses were: HISS 0.36 eV (17%), r²SCAN 0.39 eV (18%). At the Si and Ge of a channel, its barriers counted from H₂ in the gas were on average 0.33 eV too low (21%), and its energies to free an H atom 0.48 eV too high (18%). Some of the measured barriers count from H₂ dissolved in the oxide, which could move that first error by 0.1 eV (6%) either way. Those are all in Si, SiGe, SiC or SiO₂, and no other material's, passivant's or step's energy was checked."], "members": [{"member": "HF", "HSE06": 2.37, "HISS": 2.39, "LC-ωPBE": 2.32, "r²SCAN": 2.35, "r²SCAN+rVV10": 2.22, "RPBE": 2.65}, {"member": "H₂", "HSE06": 0.1, "HISS": 0.08, "LC-ωPBE": 0.02, "r²SCAN": 0.29, "r²SCAN+rVV10": 0.25, "RPBE": 0.38}], "agreement": {"margin": 0.05, "all methods": {"on_each_member's_sign": {"agree": 1, "disagree": 0, "too_close_to_tell": 1}, "on_each_pair's_order": {"agree": 1, "disagree": 0}}, "HISS against HSE06": {"on_each_member's_sign": {"agree": 2, "disagree": 0}, "on_each_pair's_order": {"agree": 1, "disagree": 0}, "mean_difference": 0.0, "mean_absolute_difference_as_percent_of_the_mean_size": 1.6, "mean_absolute_difference_in_changes_between_members_as_percent_of_their_mean_size": 1.8}, "LC-ωPBE against HSE06": {"on_each_member's_sign": {"agree": 1, "disagree": 0, "too_close_to_tell": 1}, "on_each_pair's_order": {"agree": 1, "disagree": 0}, "mean_difference": -0.065, "mean_absolute_difference_as_percent_of_the_mean_size": 5.3, "mean_absolute_difference_in_changes_between_members_as_percent_of_their_mean_size": 1.3}, "r²SCAN against HSE06": {"on_each_member's_sign": {"agree": 2, "disagree": 0}, "on_each_pair's_order": {"agree": 1, "disagree": 0}, "mean_difference": 0.085, "mean_absolute_difference_as_percent_of_the_mean_size": 8.5, "mean_absolute_difference_in_changes_between_members_as_percent_of_their_mean_size": 9.3}, "r²SCAN+rVV10 against HSE06": {"on_each_member's_sign": {"agree": 2, "disagree": 0}, "on_each_pair's_order": {"agree": 1, "disagree": 0}, "mean_difference": 0.0, "mean_absolute_difference_as_percent_of_the_mean_size": 12.1, "mean_absolute_difference_in_changes_between_members_as_percent_of_their_mean_size": 13.2}, "RPBE against HSE06": {"on_each_member's_sign": {"agree": 2, "disagree": 0}, "on_each_pair's_order": {"agree": 1, "disagree": 0}, "mean_difference": 0.28, "mean_absolute_difference_as_percent_of_the_mean_size": 22.7, "mean_absolute_difference_in_changes_between_members_as_percent_of_their_mean_size": 0.0}}}]}